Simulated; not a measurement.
{"formula": "Na2Tm2B2TeO10", "space_group": "P2_1/c", "property": "phonon spectrum", "method": {"name": "harmonic phonons by finite displacements in r²SCAN", "program": "Our DFT code for the forces and phonopy 4.13 for the interpolation, with our own scripts for the force constants and sums", "known_error": "In our tests of r²SCAN on insulators without moments, the highest optical frequency at Γ, without any longitudinal shift, was typically 1.3% from the measured one (91 crystals) and the entropy at 298 K 1.2% (62), with nine in ten within about 6 and 4%, but one soft polar mode was 30% too low."}, "notes": ["The force constants are from frozen waves at 8 distinct wavevectors, on a superlattice that is at least 12 Å across.", "The LO–TO splitting is from Born charges and ε∞ found by perturbation theory in our DFT code with r²SCAN.", "The optical frequencies at Γ are without the shift of the longitudinal modes.", "The sums over the modes are given whether or not the crystal survives to each temperature, and leave out anharmonicity and thermal expansion.", "The sums also lack the part of the 4f electrons that are held in the core.", "An instability between the calculated wavevectors could be missed, as could a weak one to a uniform strain.", "The Debye temperature is that of a Debye spectrum with the same mean frequency, and can lie far from the usual one, which rests on the sound waves.", "The dispersion's lines are in the reciprocal axes of the conventional cell, and run from Γ up to the wave that doubles the primitive cell. A point with * is interpolated, which is least sure for the lowest branches, and can make a real mode imaginary. At ζ = 0 the longitudinal modes have their shift for that direction. Only the lowest and the highest modes are listed, and … stands for the rest.", "Wavevectors q are in the reciprocal axes of the conventional cell.", "Our tests of these vibrations against measurement had no crystal with a partly filled 4f shell in the core.", "The values leave out spin–orbit coupling.", "The remaining notes are on the crystal's structure and ground state.", "Tm is calculated as trivalent, with its 4f electrons held in the core, so their moment and levels are left out. Its PAW file is pslibrary's, regenerated with an added f projector that was set by agreement with VASP.", "Tm's empty 4f level may really lie below the conduction band, and narrow the gap.", "The gap in r²SCAN is usually too narrow, unless a real 4f level lies inside it.", "The ground state's values with spin–orbit coupling are our DFT code's without it, plus the changes that VASP finds in r²SCAN, since our DFT code can't add it with our PAW files that hold 4f electrons in the core."], "structure": {"cell": {"a": 6.253, "b": 9.816, "c": 6.658, "beta": 103.54}, "sites": [["Na", "4e", 0.4153, 0.1108, 0.83], ["Tm", "4e", 0.1264, 0.6664, 0.0225], ["B", "4e", 0.3373, 0.0999, 0.3725], ["Te", "2a", 0, 0, 0], ["O", "4e", 0.0041, 0.1516, 0.8211], ["O", "4e", 0.1621, 0.6168, 0.3623], ["O", "4e", 0.1959, 0.0611, 0.4904], ["O", "4e", 0.2915, 0.0629, 0.1614], ["O", "4e", 0.4778, 0.6715, 0.0521]], "relaxed_in": "r²SCAN", "starting_structure": "a measured one from the Crystallography Open Database"}, "values": {"has_imaginary_modes": false, "highest_frequency_cm-1": 1475, "optical_frequencies_at_gamma_cm-1": [72, 74, 90, 101, 104, 108, 111, 112, 134, 135, 137, 140, 142, 144, 150, 152, 157, 159, 160, 162, 169, 170, 171, 182, 183, 185, 189, 194, 194, 218, 221, 242, 243, 251, 269, 270, 272, 276, 279, 285, 289, 291, 298, 305, 309, 313, 317, 321, 324, 356, 367, 370, 378, 386, 387, 387, 401, 401, 403, 407, 408, 414, 417, 483, 486, 487, 518, 596, 615, 616, 617, 618, 640, 648, 650, 650, 655, 658, 677, 700, 712, 714, 715, 729, 745, 746, 768, 946, 948, 962, 963, 1186, 1192, 1206, 1226, 1356, 1358, 1366, 1381], "highest_longitudinal_frequency_at_gamma_cm-1": 1469, "frequencies_at_zone_boundary_cm-1": {"q = (1/2, 0, 0)": [46, 53, 86, 88, 98, 99, 103, 105, 113, 114, 120, 120, 125, 136, 140, 145, 146, 152, 156, 156, 158, 160, 172, 177, 180, 184, 184, 186, 191, 191, 191, 205, 224, 225, 236, 247, 253, 265, 267, 270, 271, 277, 277, 286, 303, 304, 307, 311, 313, 318, 318, 324, 358, 361, 374, 383, 384, 385, 386, 406, 407, 411, 420, 422, 425, 453, 478, 481, 485, 514, 597, 610, 614, 623, 624, 639, 650, 651, 655, 655, 661, 680, 701, 706, 719, 730, 730, 734, 748, 772, 953, 954, 956, 960, 1177, 1186, 1205, 1207, 1356, 1372, 1408, 1475], "q = (0, 1/2, 0)": [46, 46, 48, 48, 92, 92, 98, 98, 108, 108, 128, 128, 132, 132, 135, 135, 143, 143, 153, 153, 158, 158, 165, 165, 172, 172, 186, 186, 194, 194, 197, 197, 219, 219, 250, 250, 258, 258, 272, 272, 280, 280, 289, 289, 296, 296, 312, 312, 319, 319, 323, 323, 360, 360, 376, 376, 387, 387, 398, 398, 406, 406, 416, 416, 420, 420, 483, 483, 524, 524, 608, 608, 618, 618, 620, 620, 650, 650, 655, 655, 671, 671, 710, 710, 722, 722, 746, 746, 763, 763, 948, 948, 962, 962, 1189, 1189, 1217, 1217, 1357, 1357, 1383, 1383], "q = (1/2, 1/2, 0)": [64, 64, 77, 77, 99, 99, 105, 105, 111, 111, 125, 125, 132, 132, 140, 140, 148, 148, 156, 156, 162, 162, 170, 170, 175, 175, 189, 189, 192, 192, 202, 202, 224, 224, 237, 237, 260, 260, 268, 268, 276, 276, 285, 285, 306, 306, 310, 310, 314, 314, 320, 320, 357, 357, 377, 377, 383, 383, 403, 403, 405, 405, 418, 418, 440, 440, 476, 476, 507, 507, 610, 610, 616, 616, 625, 625, 650, 650, 657, 657, 672, 672, 704, 704, 726, 726, 732, 732, 760, 760, 954, 954, 958, 958, 1181, 1181, 1206, 1206, 1361, 1361, 1438, 1438], "q = (0, 0, 1/2)": [64, 64, 70, 70, 99, 99, 112, 112, 117, 117, 119, 119, 131, 131, 136, 136, 145, 145, 147, 147, 156, 156, 165, 165, 170, 170, 182, 182, 189, 189, 201, 201, 218, 218, 249, 249, 251, 251, 262, 262, 272, 272, 275, 275, 300, 300, 312, 312, 318, 318, 341, 341, 362, 362, 364, 364, 387, 387, 391, 391, 407, 407, 416, 416, 446, 446, 485, 485, 497, 497, 614, 614, 618, 618, 644, 644, 654, 654, 661, 661, 689, 689, 707, 707, 721, 721, 731, 731, 746, 746, 951, 951, 961, 961, 1207, 1207, 1246, 1246, 1356, 1356, 1373, 1373], "q = (0, 1/2, 1/2)": [71, 71, 81, 81, 94, 94, 108, 108, 115, 115, 122, 122, 133, 133, 140, 140, 141, 141, 142, 142, 155, 155, 164, 164, 175, 175, 187, 187, 187, 187, 196, 196, 218, 218, 249, 249, 255, 255, 259, 259, 273, 273, 274, 274, 304, 304, 305, 305, 319, 319, 348, 348, 362, 362, 367, 367, 390, 390, 390, 390, 403, 403, 423, 423, 435, 435, 493, 493, 495, 495, 613, 613, 618, 618, 646, 646, 655, 655, 671, 671, 674, 674, 708, 708, 727, 727, 728, 728, 748, 748, 951, 951, 961, 961, 1218, 1218, 1228, 1228, 1355, 1355, 1376, 1376], "q = (1/2, 0, 1/2)": [76, 76, 92, 92, 102, 102, 112, 112, 121, 121, 128, 128, 132, 132, 133, 133, 145, 145, 157, 157, 162, 162, 169, 169, 173, 173, 185, 185, 192, 192, 199, 199, 220, 220, 243, 243, 258, 258, 262, 262, 274, 274, 277, 277, 292, 292, 301, 301, 321, 321, 332, 332, 354, 354, 379, 379, 386, 386, 391, 391, 410, 410, 416, 416, 448, 448, 479, 479, 495, 495, 611, 611, 617, 617, 649, 649, 655, 655, 661, 661, 692, 692, 704, 704, 714, 714, 727, 727, 752, 752, 949, 949, 960, 960, 1200, 1200, 1204, 1204, 1362, 1362, 1425, 1425], "q = (1/2, 1/2, 1/2)": [88, 88, 88, 88, 103, 103, 108, 108, 117, 117, 125, 125, 132, 132, 136, 136, 146, 146, 158, 158, 162, 162, 172, 172, 180, 180, 185, 185, 188, 188, 198, 198, 217, 217, 245, 245, 254, 254, 263, 263, 276, 276, 278, 278, 294, 294, 298, 298, 320, 320, 332, 332, 355, 355, 378, 378, 388, 388, 392, 392, 413, 413, 417, 417, 438, 438, 488, 488, 490, 490, 611, 611, 617, 617, 648, 648, 656, 656, 674, 674, 675, 675, 705, 705, 714, 714, 731, 731, 751, 751, 949, 949, 960, 960, 1200, 1200, 1203, 1203, 1362, 1362, 1423, 1423]}, "dispersion_cm-1": {"(ζ, 0, 0)": {"ζ = 0": [0, 0, 0, 72, 74, 90, 101, 104, 108, 112, 112, 134, 135, 137, 140, 142, 144, "…", 1226, 1356, 1358, 1366, 1468], "ζ = 1/4*": [30, 37, 71, 79, 83, 93, 98, 106, 111, 114, 117, 125, 126, 140, 142, "…", 1217, 1353, 1365, 1391, 1471], "ζ = 1/2": [46, 53, 85, 88, 98, 99, 103, 105, 113, 114, 120, 120, 125, 136, 140, "…", 1207, 1356, 1372, 1408, 1475]}, "(0, ζ, 0)": {"ζ = 0": [0, 0, 0, 72, 74, 90, 101, 104, 108, 111, 112, 134, 135, 137, 140, 142, 144, "…", 1226, 1356, 1358, 1381, 1384], "ζ = 1/4*": [24, 25, 48, 64, 67, 94, 97, 105, 107, 114, 119, 132, 132, 137, 139, "…", 1223, 1356, 1358, 1382, 1384], "ζ = 1/2": [46, 46, 48, 48, 92, 92, 98, 98, 108, 108, 128, 128, 132, 132, 135, 135, 143, 143, 153, 153, 158, 158, 165, 165, 172, 172, 186, 186, 194, 194, "…", 962, 962, 1189, 1189, 1217, 1217, 1357, 1357, 1383, 1383]}, "(0, 0, ζ)": {"ζ = 0": [0, 0, 0, 72, 74, 95, 101, 104, 108, 112, 114, 134, 135, 137, 140, 142, 144, "…", 1263, 1356, 1358, 1366, 1382], "ζ = 1/4*": [35, 37, 75, 76, 86, 87, 100, 106, 110, 114, 117, 126, 127, 140, 140, "…", 1258, 1355, 1357, 1368, 1379], "ζ = 1/2": [64, 64, 70, 70, 99, 99, 112, 112, 117, 117, 119, 119, 131, 131, 136, 136, 145, 145, 147, 147, 156, 156, 165, 165, 170, 170, 182, 182, 189, 189, "…", 961, 961, 1207, 1207, 1246, 1246, 1356, 1356, 1373, 1373]}}, "density_of_states": {"bin_width_cm-1": 100, "percent_of_modes": [6, 25, 14, 14, 9, 1, 12, 8, 0, 4, 0, 1, 3, 3, 1]}, "mean_frequency_cm-1": 444, "mean_frequency_by_element_cm-1": {"Na": 169, "Tm": 144, "B": 903, "Te": 264, "O": 485}, "debye_temperature_of_the_mean_frequency_K": 852, "widest_gap_cm-1": 214, "branch_groups": [{"branches": 34, "range_cm-1": [0, 228], "kinetic_energy_percent": {"Tm": 33, "Na": 31, "O": 24}}, {"branches": 36, "range_cm-1": [235, 529], "kinetic_energy_percent": {"O": 83}}, {"branches": 20, "range_cm-1": [596, 783], "kinetic_energy_percent": {"O": 78, "B": 19}}, {"branches": 4, "range_cm-1": [946, 963], "kinetic_energy_percent": {"O": 95}}, {"branches": 4, "range_cm-1": [1177, 1263], "kinetic_energy_percent": {"B": 68, "O": 32}}, {"branches": 4, "range_cm-1": [1352, 1475], "kinetic_energy_percent": {"B": 72, "O": 27}}], "zero_point_energy_meV_per_atom": 82.6, "vibrational_free_energy_meV_per_atom": {"50 K": 82, "100 K": 81, "200 K": 72, "298 K": 57, "600 K": -24, "1000 K": -184}, "vibrational_entropy_J_per_K_mol_atoms": {"50 K": 1.2, "100 K": 4.6, "200 K": 12.0, "298 K": 18.3, "600 K": 32.2, "1000 K": 44.0}, "isochoric_heat_capacity_J_per_K_mol_atoms": {"50 K": 2.8, "100 K": 7.6, "200 K": 13.9, "298 K": 17.4, "600 K": 22.0, "1000 K": 23.7}, "isochoric_specific_heat_at_298_K_J_per_g_K": 0.427, "mean_on_site_force_constant_N_per_m": {"Na": 44, "Tm": 265, "B": 627, "Te": 773, "O": 293}, "rms_displacement_along_one_axis_at_298_K_Å": {"Na": 0.126, "Tm": 0.064, "B": 0.075, "Te": 0.059, "O": 0.086}, "rms_displacement_along_one_axis_at_0_K_Å": {"Na": 0.07, "Tm": 0.029, "B": 0.052, "Te": 0.028, "O": 0.056}, "rms_displacement_by_axis_at_298_K_Å": {"Na": {"a": 0.122, "b": 0.118, "c": 0.139}, "Tm": {"a": 0.065, "b": 0.063, "c": 0.062}, "B": {"a": 0.068, "b": 0.078, "c": 0.078}, "Te": {"a": 0.065, "b": 0.056, "c": 0.055}, "O": {"a": 0.084, "b": 0.089, "c": 0.082}}}, "ground_state": {"method": "r²SCAN", "program": "our DFT code", "energy_above_hull_meV_per_atom": 0, "magnetic_order_without_4f_moments": "none"}, "notes_on_the_results": {"notes": ["The zone's boundary is listed only where a wave doubles the cell. The softest mode there has 55% of its kinetic energy on Tm, 20% on O and 19% on Te, and moves the atoms mostly along c."]}, "run_times": {"this_property": ["Our DFT code, r²SCAN single point (34 atoms, 32 k-points): 36 s on 4 vCPUs (AMD EPYC).", "Our DFT code, r²SCAN single point, 239 runs: from 9 s (34 atoms, 32 k-points) to 74 s (68 atoms, 16 k-points) on 16 vCPUs, summing to 97 min.", "Our DFT code, r²SCAN DFPT permittivity and Born charges with their ground state (34 atoms, 24 k-points, 32-point k-mesh for the field's response in a reduced basis): 4.3 min on 16 vCPUs (AMD EPYC).", "phonopy, phonon spectrum and thermal properties from given force constants (34 atoms): 11 s on 4 vCPUs (AMD EPYC).", "phonopy, phonon density of states from given force constants (34 atoms): 4 s on 4 vCPUs (AMD EPYC).", "phonopy, phonon dispersion from given force constants (34 atoms): 2 s on 4 vCPUs (AMD EPYC).", "Together these used 27 vCPU-hours."]}}